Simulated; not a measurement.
{"formula": "Sr8PtGa2", "space_group": "C2/m", "property": "Bader charges", "method": {"name": "r²SCAN+rVV10, with Bader's analysis of the density", "program": "our DFT code", "known_error": "In our tests on over 100 crystals, our DFT code's and VASP's mean charges of an element differed by 0.01 e in the median, and by about 0.3 e at most, in perchlorates, where our DFT code's match a calculation with all the electrons."}, "notes": ["Sites are numbered by element in the order of the structure's list, and are given only where an element's atoms differ by 0.05 e or more.", "A Bader charge is not an oxidation state: in a salt it's usually smaller, and in an alloy it also counts how the atoms share the space.", "Our own script averages the atoms' charges, and gives any maximum of the density on a bond between two like atoms of a non-metal or metalloid to those atoms.", "The values leave out spin–orbit coupling.", "The remaining notes are on the crystal's structure and ground state.", "r²SCAN+rVV10 can give a metal moments that are too large, or that the real one lacks, and can choose the wrong order."], "caution": "Some of these results are doubtful; see the notes after them.", "structure": {"cell": {"a": 24.832, "b": 4.322, "c": 8.584, "beta": 90.24}, "sites": [["Sr", "4i", 0.1195, 0, 0.5099], ["Sr", "4i", 0.1198, 0, -0.0065], ["Sr", "4i", 0.2556, 0, 0.2512], ["Sr", "4i", 0.4894, 0, 0.7617], ["Pt", "2a", 0, 0, 0], ["Ga", "4i", 0.3434, 0, 0.7452]], "relaxed_in": "r²SCAN+rVV10", "starting_structure": "a calculated one from the Alexandria database"}, "values": {"mean_charges_e": null}, "ground_state": {"method": "r²SCAN+rVV10", "program": "our DFT code", "energy_above_hull_meV_per_atom": 66, "magnetic_order": "ferromagnetic", "kind_of_order_is_decided_in_this_method": false}, "notes_on_the_results": {"notes": ["A run for this analysis departs from the ground state's: a moment differs by 0.88 μB. So one of the two isn't converged, or they are in different states. For that reason its figures, which follow, don't count as the crystal's values.", "Bader charges, in e, as each element's mean: Sr +0.86, Pt −2.17 and Ga −2.37.", "Where an element's atoms differ, their charges by site are: Sr1 +0.46, Sr2 +1.04, Sr3 +1.02 and Sr4 +0.93.", "The atoms' regions have mean volumes, in Å³, of: Sr 35.9, Pt 49.4 and Ga 62.2.", "The remaining notes are on the crystal's structure and ground state.", "The magnetic order is undecided, since the lowest states are too close to rank with confidence."]}, "run_times": {"this_property": ["Our DFT code, r²SCAN+rVV10 single point with Bader charges, 2 runs (11 atoms, 225 k-points, spin-polarised): 2.4 to 2.9 min each on 16 vCPUs (AMD EPYC)."]}}